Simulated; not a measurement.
{"formula": "BaCuFeCmO5", "space_group": "P4mm", "property": "relaxed structure and formation energy", "method": {"name": "r²SCAN+U (U = 2.5 eV on Fe)", "program": "dft", "known_error": "On oxides and halides with a U in our tests, it missed measured formation enthalpies by 0.03 eV per atom and volumes by 1% on average."}, "notes": ["DFT took every step of the relaxation. No distortion of lower symmetry was looked for, except any that an order of spins or orbitals brings, so the crystal may be unstable against one.", "The values with spin–orbit coupling rest on a further run, with no atom moved and the spins started along c. All the others leave it out. With Pa to Cm we haven't tested the coupling's effect on the formation energy against measurement, and it can differ much between functionals and between programs.", "The hull is built from a list of measured and predicted phases of these elements, in the same method. Most of those were relaxed by a learned potential and then loosely by DFT, which in a few left the potential's cell as it was.", "The energies of the metals with a U, and of O₂, F₂ and Cl₂, each have a shift that is fitted to measured formation enthalpies.", "The density takes Cm's mass number as 247.", "A label such as O1 counts that element's sites, in the structure's order.", "Our list of phases has no other structure of this formula, so none was compared.", "Nearly all the compounds of Cm from which the hull is built are copies of like elements' compounds, so a missing competing phase is likelier than usual.", "r²SCAN binds monovalent Cu in oxides too weakly against divalent Cu and the metal, by about 0.1 eV for each Cu atom in our test against measurement. So it makes Cu₂O unstable against CuO and Cu, though the real one is stable.", "Curium has no stable isotope, so this crystal is radioactive.", "Its gap is called direct or indirect in the zone of the magnetic cell, which is twice as large as the crystal's primitive cell and folds its bands.", "Its two gaps alone don't show whether spin–orbit coupling has inverted the bands.", "With spin–orbit coupling a gap in r²SCAN+U is usually too narrow, unless the bands are inverted, so it needn't be nearer the real one than the gap without.", "r²SCAN+U can choose the wrong magnetic order, or give one to a crystal that really has none."], "caution": "Some of these results are doubtful; see the notes after them.", "values": {"formation_energy_eV_per_atom": -2.395, "energy_above_hull_meV_per_atom": 0, "band_gap_eV": 0.28, "gap_is_direct": false, "least_direct_gap_eV": 0.71, "density_g_per_cm3": 8.14, "volume_Å3_per_atom": 13.23, "magnetic_order": "antiferromagnetic", "kind_of_order_is_decided_in_this_method": true, "net_moment_μB_per_formula_unit": 0.0, "formation_energy_with_spin_orbit_eV_per_atom": -2.387, "band_gap_with_spin_orbit_eV": 0.1, "dimensions_of_bonding": 3, "is_polar": true, "nearest_neighbours_Å": {"Fe–O": 1.85, "Cu–O": 1.96, "Cm–O": 2.45, "Ba–O": 2.78}, "neighbours": {"Ba": "12 O (4 at 2.78, 4 at 2.91 and 4 at 3.30 Å) [distorted BaO₁₂ cuboctahedron]", "Cu": "5 O (4 at 1.96 and 1 at 2.31 Å) [CuO₅ square pyramid]", "Fe": "5 O (1 at 1.85 and 4 at 2.01 Å) [FeO₅ square pyramid]", "Cm": "8 O (4 at 2.45 and 4 at 2.47 Å) [CmO₈ cube]", "O1": "1 Fe at 1.85 Å, 1 Cu at 2.31 Å (Fe–O–Cu 180°) and 4 Ba at 2.78 Å", "O2": "2 Cu at 1.96 Å (169° apart), 2 Cm at 2.47 Å and 2 Ba at 2.91 Å", "O3": "2 Fe at 2.01 Å (152° apart), 2 Cm at 2.45 Å and 2 Ba at 3.30 Å"}, "shortest_distances_of_other_pairs_Å": {"Cu–Cm": 3.24, "Fe–Cm": 3.39, "Ba–Cu": 3.4, "Ba–Fe": 3.51, "Cu–Fe": 3.66, "Ba–Cm": 3.68, "Ba–Ba": 3.9, "Cu–Cu": 3.9, "Fe–Fe": 3.9, "Cm–Cm": 3.9}, "lowest_mixture_of_other_formulas": [{"formula": "BaCuCm2O5", "space_group": "P4/mbm", "share_of_atoms": 0.5, "formation_energy_eV_per_atom": -2.877, "structure_is_by_analogy": true}, {"formula": "BaFe2O4", "space_group": "Cmc2_1", "share_of_atoms": 0.389, "formation_energy_eV_per_atom": -2.172, "structure_is_from": "the Materials Project"}, {"formula": "CuO", "space_group": "C2/c", "share_of_atoms": 0.111, "formation_energy_eV_per_atom": -0.845, "structure_is_from": "the Materials Project"}], "energy_above_that_mixture_meV_per_atom": -18}, "structure": {"cell": {"a": 3.905, "c": 7.811}, "sites": [["Ba", "1a", 0, 0, 0], ["Cu", "1b", 0.5, 0.5, 0.2537], ["Fe", "1b", 0.5, 0.5, 0.7219], ["Cm", "1a", 0, 0, 0.4712], ["O", "1b", 0.5, 0.5, 0.9582], ["O", "2c", 0.5, 0, 0.2768], ["O", "2c", 0.5, 0, 0.6598]], "relaxed_in": "r²SCAN+U (U = 2.5 eV on Fe)", "before_relaxation": {"source": "a guess, made by putting other elements into another crystal's structure, with its cell estimated from like compounds, by learned potentials and a fit to DFT's volumes", "space_group": "P4mm", "cell": {"a": 3.884, "c": 7.828}, "sites": [["Ba", "1a", 0, 0, 0], ["Cu", "1b", 0.5, 0.5, 0.2493], ["Fe", "1b", 0.5, 0.5, 0.7082], ["Cm", "1a", 0, 0, 0.464], ["O", "1b", 0.5, 0.5, 0.941], ["O", "2c", 0.5, 0, 0.27], ["O", "2c", 0.5, 0, 0.6388]]}}, "notes_on_the_results": {"notes": ["Through its 12 O, Ba shares faces with 4 Ba, 4 Cu, 4 Fe and 2 Cm, and corners with 4 Ba and 8 Cm. Through its 5 O, Cu shares faces with 4 Ba, edges with 4 Cm, and corners with 4 Cu (Cu–O–Cu 169°) and 1 Fe. Through its 5 O, Fe shares faces with 4 Ba, edges with 4 Cm, and corners with 1 Cu and 4 Fe (Fe–O–Fe 152°). Through its 8 O, Cm shares faces with 2 Ba, edges with 4 Cu, 4 Fe and 4 Cm, and corners with 8 Ba.", "The formation energy is relative to bcc Ba, fcc Cu, Fe's fitted energy, antiferromagnetic distorted double hcp Cm and O₂'s fitted energy.", "The relaxed crystal is itself among the listed phases, one built by analogy with a form of BaSmCuFeO₅.", "Occupations of the d shells' natural orbitals, out of 1 for each spin, with U = 2.5 eV on Fe: Fe, majority 1.00 × 3, 0.99, 0.98 and minority 0.26, 0.25, 0.16 × 2, 0.09.", "The electrons with a U may settle in several states, and this is the lowest that a search found in this cell.", "The crystal has moments on Cu, which has no U, and in our tests on such compounds so narrow a gap in r²SCAN+U was typically a seventh of HSE06's."]}, "run_times": {"relaxation_and_ground_state": ["r²SCAN+U single point, 19 runs (spin-polarised): from 32 s (18 atoms, 24 k-points, light settings) to 6.8 min (9 atoms, 810 k-points) on 4 vCPUs (Intel Xeon), summing to 23 min.", "r²SCAN+U single point, 5 runs (18 atoms, spin-polarised): from 12 s (72 k-points, light settings) to 2.0 min (147 k-points) on 16 vCPUs, summing to 3.3 min.", "r²SCAN+U search for the lowest filling of the orbitals, 2 runs (spin-polarised, light settings): 14 s (9 atoms, 18 k-points) and 17 s (18 atoms, 9 k-points) on 4 vCPUs (Intel Xeon).", "r²SCAN+U relaxation, 2 runs (spin-polarised): 1.7 min (18 atoms, 72 k-points, 8 steps) and 2.4 min (9 atoms, 300 k-points, 10 steps) on 16 vCPUs.", "r²SCAN+U single point with band energies, 2 runs (18 atoms, 147 k-points, spin-polarised): 39 s (bands at 35 k-points) and 54 s (bands at 109 k-points) on 16 vCPUs (AMD EPYC).", "r²SCAN+U single point with band energies (18 atoms, 64 k-points, bands at 9 k-points, spin-polarised): 4.9 min on 4 vCPUs (Intel Xeon).", "r²SCAN+U+SOC single point with band energies, 2 runs (18 atoms, 64 k-points): 2.6 min (bands at 9 k-points) and 4.5 min (with a search for the band edges over many further k-points) on 16 vCPUs.", "Together these used 6.1 vCPU-hours."]}}